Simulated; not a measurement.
{"formula": "Zr6CO", "space_group": "R32", "property": "relaxed structure and formation energy", "method": {"name": "r²SCAN", "program": "dft", "known_error": "On alloys and other crystals with few anions or none in our tests, it missed measured formation enthalpies by 0.05 eV per atom and volumes by 1.5% on average. Its competing phases and elements may have used one too. Put on one zero, their energies agreed within 0.13 meV per atom in nine of ten, but about one magnetic run in fifty ended in another state."}, "notes": ["A learned potential took the relaxation's first steps, and DFT finished it. No distortion of lower symmetry was looked for, except any that an order of spins or orbitals brings, so the crystal may be unstable against one.", "The hull is built from a list of measured and predicted phases of these elements, in the same method. Most of those were relaxed by a learned potential and then loosely by DFT, which in a few left the potential's cell as it was.", "In our tests the cohesive energies of 22 transition metals missed by 0.4 eV per atom on average, and a compound carries its elements' errors in proportion.", "The states at the Fermi level are averaged over about 0.1 eV.", "A label such as Zr1 counts that element's sites, in the structure's order.", "The formation energy is relative to ω-Zr (lower in r²SCAN than its usual form), graphite and O₂ molecules."], "values": {"formation_energy_eV_per_atom": -0.988, "energy_above_hull_meV_per_atom": 51, "cohesive_energy_eV_per_atom": 6.56, "band_gap_eV": 0.0, "states_at_fermi_level_per_eV_per_atom": 0.87, "unenhanced_sommerfeld_coefficient_mJ_per_K2_per_mol_of_atoms": 2.06, "density_g_per_cm3": 6.42, "volume_Å3_per_atom": 18.59, "magnetic_order": "none", "dimensions_of_bonding": 3, "is_polar": false, "nearest_neighbours_Å": {"Zr–C": 2.27, "Zr–O": 2.27}, "neighbours": {"Zr1": "2 C at 2.30 Å (135° apart) and 12 Zr at 3.23 to 3.40 Å", "Zr2": "2 O at 2.27 Å (134° apart) and 12 Zr at 3.16 to 3.40 Å", "Zr3": "1 C at 2.27 Å, 1 O at 2.30 Å (C–Zr–O 135°) and 12 Zr at 3.16 to 3.42 Å", "C": "6 Zr (3 at 2.27 and 3 at 2.30 Å) [CZr₆ octahedron]", "O": "6 Zr (3 at 2.27 and 3 at 2.30 Å) [OZr₆ octahedron]"}, "lowest_mixture_of_other_formulas": [{"formula": "Zr2C", "space_group": "Fd-3m", "share_of_atoms": 0.375, "formation_energy_eV_per_atom": -0.741, "structure_is_by_analogy": true}, {"formula": "Zr3O", "space_group": "R-3c", "share_of_atoms": 0.333, "formation_energy_eV_per_atom": -1.52, "structure_is_from": "the Materials Project"}, {"formula": "Zr6O", "space_group": "P-31c", "share_of_atoms": 0.292, "formation_energy_eV_per_atom": -0.875, "structure_is_by_analogy": true}], "energy_above_that_mixture_meV_per_atom": 51}, "structure": {"cell": {"a": 5.693, "c": 31.79}, "sites": [["Zr", "9d", 0.3444, 0, 0], ["Zr", "9e", 0.3447, 0, 0.5], ["Zr", "18f", 0.003, 0.6547, 0.4172], ["C", "6c", 0, 0, 0.2908], ["O", "6c", 0, 0, 0.126]], "relaxed_in": "r²SCAN", "before_relaxation": {"source": "a calculated one, made by putting other elements into a structure from the Materials Project or the Crystallography Open Database and relaxing it with the learned potential PET-OMat", "space_group": "R32", "cell": {"a": 5.694, "c": 31.613}, "sites": [["Zr", "9d", 0.3416, 0, 0], ["Zr", "9e", 0.3419, 0, 0.5], ["Zr", "18f", 0.003, 0.6576, 0.4173], ["C", "6c", 0, 0, 0.2911], ["O", "6c", 0, 0, 0.1265]]}}, "notes_on_the_results": {"notes": ["Another structure of this formula, one from Alexandria in space group P-31c, lies 12 meV per atom below the crystal. That structure has a formation energy of −1.000 eV per atom and 18.6 Å³ per atom, and is listed with 16 atoms in its primitive cell. On its own mesh of k-points, that structure's gap is zero in r²SCAN.", "No lower state came from starting with parallel or opposed spins."]}, "run_times": {"relaxation_and_ground_state": ["The learned potential PET-MAD, first guess at the structure, which DFT may not use (16 atoms): 12 s on 4 vCPUs (AMD EPYC).", "r²SCAN single point, 11 runs (16 atoms): from 14 s (108 k-points, light settings) to 49 s (108 k-points, spin-polarised, light settings) on 4 vCPUs (AMD EPYC), summing to 6.4 min.", "r²SCAN single point, 7 runs (16 atoms): from 13 s to 27 s (both of those: 108 k-points, spin-polarised, light settings) on 16 vCPUs, summing to 2.4 min.", "r²SCAN relaxation (16 atoms, 196 k-points, 5 steps): 10 s on 16 vCPUs (AMD EPYC).", "r²SCAN single point with band energies (16 atoms, 196 k-points, bands at 98 k-points): 22 s on 16 vCPUs (AMD EPYC).", "Together these used 73 vCPU-minutes."]}}